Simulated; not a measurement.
{"film": "amorphous In–Ga–Zn oxide (In:Ga:Zn = 4:2:3)", "defect": "an oxygen vacancy", "method": "Plane-wave PAW DFT in VASP 6.6.1, with the potentials In_d, Ga_d_GW, Zn, O and H, at 450 eV, in a periodic amorphous cell of about 72 metal atoms, made self-consistent at the one k-point (¼, ¼, ¼). Each run begins with a rough one in PBEsol, which in a charged cell gives a BRMIX warning, as it starts from neutral atoms. Every run is a single point at a structure that r²SCAN relaxed in our DFT code, in a cell that a learned potential had quenched. A defect's structure is a minimum from a search about one site. It needn't be the lowest there, nor its charge the stable one. The cell has one defect for about 100 O, and a uniform background cancels any charge. Its O are matched to the perfect film's by the least movement, which also names any vacant site, and a distance from the defect is from the nearest of that site and its H. r²SCAN and LAK are meta-GGAs, and HSE06 is a screened hybrid. A shift is a core electron's binding energy, as XPS sees it, less its element's mean in the perfect cell. An initial-state shift has no hole, and is that of the depth of r²SCAN's 1s level, for the metals too. A shift with the hole comes from the cost in total energy of taking an electron from one atom's O 1s, In 3d, Ga 2p or Zn 2p shell and out of the cell, while the valence electrons relax, without spin, and the atoms and the other core electrons are held. That cost less the 1s level's depth is set against its mean over eight O, or two atoms of that metal, drawn at random from the perfect cell, and the difference is added to the initial-state shift. A defect's cell is aligned with the perfect one on the levels of the half of the atoms that lie furthest from the defect. The atoms described are any hydroxyl's O, the nearest metal to any H on metal and, where electrons are trapped, the nearby metal or pair of metals whose spheres gain most s electrons in r²SCAN. Beside an H, those must also match the metals that hold the electrons in our DFT code. If that leaves no O or no metal, the most changed one is added, which is that within 4 Å whose 1s level the defect moves most, up or down. In, Ga and Zn count as bonded to O within 2.65, 2.35 and 2.5 Å, and to H within 2.45, 2.2 and 2.25, and H to O within 1.3.", "film's_making": "The film is modelled by 6 cubic, periodic and stoichiometric cells of 168 atoms, with no surface and no hydrogen of their own. A learned potential cooled each from a melt, at 10 K/ps from 1,900 to 700 K, at no pressure. 2 more of this film's cells were dropped for beginning to crystallise. r²SCAN relaxed the cells to zero pressure, though a cube keeps a shear stress of about 1 GPa, and aged them: it put a vacancy (neutral, and +2) or a proton at each O, or a hydride beside each metal atom, relaxed, undid that and relaxed again, and kept any form that was over 0.04 eV lower with no O–O or metal–metal bond. A wider search can still find lower ones. A sputtered or ALD film isn't made so, and its structure may differ.", "known_errors": "An initial-state shift can have the wrong sign beside a defect: in our first 450 or so defects, r²SCAN's hole added 0.4 to 1.0 eV at a hydroxyl, and took 0.3 to 1.0 eV from a metal with trapped electrons, 0.2 ± 0.1 from a hydride's metal and 0.1 ± 0.2 from an O beside a vacancy. Beside a charged defect that was alone, with no free carriers, the shifts would be roughly 0.2 eV higher for each positive charge and lower for each negative one, which can be 100% of them, and that isn't added. The few drawn atoms leave the zero of the shifts with a hole unsure by about 0.04 eV, or 8% of a shift of 0.5 eV. In five defects' cells, a cutoff of 600 eV or four k-points moved r²SCAN's shifts by at most 0.01 eV, or 2% of their mean size. Between gases, such shifts were within about 5% of those of PySCF with all electrons, though each metal had only two or three gases. No larger cell was tried, and no second code has repeated a film.", "lab_check": "Against hydroxyls' measured O 1s shifts in eight crystalline hydroxides and oxyhydroxides, r²SCAN's were 14% (0.16 eV) off on average, mostly too small, which passes our bar of 25%. LAK's and HSE06's were 12% off. In amorphous InGaZnO₄, ZnGa₂O₄ and ZnAl₂O₄, seven separations of O 1s from a metal's line, less the same in that metal's own oxide, were 92% (0.23 eV) off in r²SCAN, which misses that bar, though the sources themselves scatter by 0.1 to 0.3 eV. The shifts of metal–metal bonds in GaSe and InSe had the right sign and were 33% too small, but are too few for a test. No shift at a vacancy or a hydride was checked.", "series": "XPS shifts: oxygen vacancies in amorphous In–Ga–Zn oxide (In:Ga:Zn = 4:2:3)", "cell": {"name": "cell 5, site 151", "atoms_with_no_defect": "In32 Ga16 Zn24 O96", "side_Å": 12.91, "film's_density_g/cm³": 6.04}, "charge": "0", "metals_about_the_vacant_site_in_the_perfect_film": "In2Zn", "atoms_within_4_Å_of_the_defect_or_described_below,_by_their_numbers_in_this_cell,_xyz_in_Å": "the vacant site: 0.00 0.00 0.00; In 30: -1.61 -0.46 -0.52; Zn 48: 0.83 1.82 0.24; In 24: 0.94 -0.34 -1.82; O 160: 2.32 0.92 -0.66; O 109: -0.47 2.77 -0.66; O 135: -2.57 0.10 1.38; O 158: -0.68 -1.57 -2.38; O 83: 2.25 -2.20 -0.02; O 144: 0.24 1.28 -2.91; O 106: 1.45 2.14 2.00; O 153: -1.14 -2.66 1.56; O 104: -2.57 0.98 -1.95; O 90: -0.72 0.54 3.33; In 31: 3.37 -0.50 0.58; Ga 43: -1.23 2.35 -2.30; In 20: -2.00 1.95 2.29; Zn 57: 1.27 0.74 3.42; In 8: -1.96 -1.28 3.02; O 85: -3.25 -2.00 -0.45; O 77: 2.91 -0.37 2.68", "about_this_form": ["In r²SCAN this form's highest filled level lies 0.3 to 0.7 eV under the conduction edge. "], "atoms": [{"line": "O 1s of atom 160", "is": "the most changed O within 4 Å", "neighbours_(and_how_many_O_each_metal_has)": "Zn at 1.96 Å (3 O), Zn at 2.00 Å (4 O), In at 2.16 Å (5 O), In at 2.20 Å (4 O)", "from_the_defect_Å": 2.58, "in_the_perfect_film": "Zn at 1.94 Å (4 O), Zn at 2.06 Å (4 O), In at 2.15 Å (5 O), In at 2.21 Å (5 O)", "moved_from_there_Å": 0.16, "initial-state_shift_in_r²SCAN_eV": 0.59, "of_which_the_change_from_the_perfect_film_eV": 0.51, "shift_with_the_hole_eV": {"r²SCAN": 0.26, "LAK": 0.21, "HSE06": 0.24}}, {"line": "In 3d of atom 30", "is": "a metal with a share of the trapped electrons", "neighbours": "O at 2.21, 2.25, 2.25 and 2.35 Å; nearest metal In at 2.86 Å", "from_the_defect_Å": 1.75, "in_the_perfect_film": "O at 2.02, 2.14, 2.17, 2.18 and 2.23 Å; nearest metal In at 3.10 Å", "moved_from_there_Å": 0.27, "s_electrons_gained_in_r²SCAN": 0.16, "initial-state_shift_in_r²SCAN_eV": 0.59, "of_which_the_change_from_the_perfect_film_eV": 0.3, "shift_with_the_hole_eV": {"r²SCAN": -0.19, "LAK": -0.16, "HSE06": -0.26}}, {"line": "In 3d of atom 24", "is": "a metal with a share of the trapped electrons", "neighbours": "O at 2.08, 2.10, 2.11 and 2.20 Å; nearest metal In at 2.86 Å", "from_the_defect_Å": 2.07, "in_the_perfect_film": "O at 2.08, 2.09, 2.10, 2.14 and 2.21 Å; nearest metal Zn at 2.98 Å", "moved_from_there_Å": 0.12, "s_electrons_gained_in_r²SCAN": 0.05, "initial-state_shift_in_r²SCAN_eV": 0.24, "of_which_the_change_from_the_perfect_film_eV": 0.43, "shift_with_the_hole_eV": {"r²SCAN": -0.28, "LAK": -0.33, "HSE06": -0.33}}], "other_atoms_within_4_Å": {"columns": "the atom (and its neighbours), its distance from the defect in Å, its initial-state shift in r²SCAN, and the change in that from the perfect film, in eV", "rows": ["Zn 48 (3 O, was 4 O) 2.01 0.54 0.94", "O 109 (GaZn2) 2.89 -0.36 0.15", "O 135 (In4) 2.92 0.41 -0.03", "O 158 (In2Zn2) 2.93 -0.02 -0.17", "O 83 (In3) 3.15 0.17 0.02", "O 144 (InGa2) 3.19 -0.29 -0.11", "O 106 (GaZn2) 3.26 -0.21 0.20", "O 153 (InGaZn) 3.29 -0.19 0.06", "O 104 (In2Ga2, was InGa2) 3.38 0.46 -0.23", "O 90 (In3Zn) 3.45 0.01 -0.02", "In 31 (5 O) 3.46 0.59 0.04", "Ga 43 (5 O, was 4 O) 3.51 -0.06 -0.10", "In 20 (5 O) 3.61 -0.05 0.04", "Zn 57 (5 O) 3.72 -0.09 0.01", "In 8 (6 O) 3.83 0.03 -0.03", "O 85 (In2Ga2, was InGa2) 3.84 0.68 -0.13", "O 77 (In2GaZn) 3.98 0.73 0.01"]}, "initial-state_shifts_in_r²SCAN_of_the_cell's_95_O": {"mean_change_from_the_perfect_film_of_the_12_within_4_Å_eV": 0.02, "greatest_eV": {"here": 1.44, "at_the_same_sites_in_the_perfect_film": 1.41}, "number_over_+0.8_eV": {"here": 2, "at_the_same_sites_in_the_perfect_film": 3}}, "mean_seconds_for_one_hole_on_16_vCPUs,_with_the_last_two_starting_from_r²SCAN's_orbitals": {"the start in PBEsol": 932, "r²SCAN": 1156, "LAK": 1514, "HSE06": 4002}, "run_times": ["r²SCAN ground state, with core levels and field gradients, in VASP, 2 runs (167 to 168 atoms): 657 to 877 s each on 16 vCPUs (AMD EPYC).", "single points with a core hole in r²SCAN, then LAK, then HSE06, in VASP, 3 runs (167 atoms): 3,846 to 13,711 s each on 16 vCPUs (AMD EPYC).", "LAK ground state, with core levels and field gradients, in VASP (167 atoms): 1,224 s on 16 vCPUs (AMD EPYC).", "HSE06 ground state, with core levels and field gradients, in VASP (167 atoms): 3,542 s on 16 vCPUs (AMD EPYC)."]}